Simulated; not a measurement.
{"formula": "Pd2Pt3", "space_group": "I4/mmm", "property": "magnetic ground state among collinear orders", "method": {"name": "r²SCAN", "program": "dft", "known_error": "On metals with no moment on V to Ni or in an f shell in our tests, it told rightly whether a magnet has a net moment or is an antiferromagnet in 4 of 7, gave moments to 7 of 18 that have no magnetic order, and made weak magnets' moments several times too large. Its competing phases and elements may have used any of our builds. Put on one zero, their energies agreed within 0.13 meV per atom in nine of ten, but about one magnetic run in fifty ended in another state."}, "notes": ["The moments are spins alone, and a site's is that within a sphere whose radius is about 0.4 of its atom's shortest bond.", "A label such as Pt1 counts that element's sites, in the structure's order.", "The values with spin–orbit coupling rest on a further run, with no atom moved and the spins started along c. All the others leave it out.", "This is the lowest state found from 23 collinear starts.", "r²SCAN can give a metal moments that are too large, or that the real one lacks, and can choose the wrong order."], "caution": "Some of these results are doubtful; see the notes after them.", "structure": {"cell": {"a": 2.773, "c": 19.678}, "sites": [["Pd", "4e", 0, 0, 0.4001], ["Pt", "2a", 0, 0, 0], ["Pt", "4e", 0, 0, 0.1997]], "relaxed_in": "r²SCAN", "starting_structure": "a calculated one from the Alexandria database"}, "values": {"magnetic_order": "ferromagnetic", "kind_of_order_is_decided_in_this_method": true, "net_moment_μB_per_formula_unit": 1.64, "magnetisation_T": 0.25, "site_moments_μB": {"Pd": 0.33, "Pt1": 0.33, "Pt2": 0.36}, "spin_polarisation_at_fermi_level_percent": -29, "with_spin_orbit": {"sizes_of_spin_moments_μB": {"Pd": 0.0, "Pt": 0.0}, "net_spin_moment_μB_per_formula_unit": 0.0}, "without_it_on_the_same_k_points": {"sizes_of_spin_moments_μB": {"Pd": 0.38, "Pt": 0.41}, "net_spin_moment_μB_per_formula_unit": 1.92}}, "ground_state": {"method": "r²SCAN", "program": "dft", "energy_above_hull_meV_per_atom": 13}, "notes_on_the_results": {"notes": ["The polarisation is averaged over about 0.1 eV, and is negative since it favours the minority spin.", "Its states at the Fermi level have no value with spin–orbit coupling, since the ground state and the further runs with it and without it don't all have the same net moment, which may or may not be the coupling's doing.", "The moments vanish in a run with spin–orbit coupling, so the magnetic order that is given may exist only without it."]}}